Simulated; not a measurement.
{"formula": "CsAgF3", "space_group": "I4/mcm", "property": "relaxed structure and formation energy", "method": {"name": "r²SCAN", "program": "dft", "known_error": "On oxides and halides in our tests, it missed measured formation enthalpies by 0.07 eV per atom and volumes by 1% on average. Its competing phases and elements may have used any of our builds. Put on one zero, their energies agreed within 0.13 meV per atom in nine of ten, but about one magnetic run in fifty ended in another state."}, "notes": ["The hull is built from a list of measured and predicted phases of these elements, in the same method. Most of those were relaxed by a learned potential and then loosely by DFT, which in a few left the potential's cell as it was.", "In our tests the cohesive energies of 22 transition metals missed by 0.4 eV per atom on average, and a compound carries its elements' errors in proportion.", "A label such as F1 counts that element's sites, in the structure's order.", "The formation energy is relative to bcc Cs, fcc Ag and F₂ molecules.", "Its gap is called direct or indirect in the zone of the magnetic cell, which is twice as large as the crystal's primitive cell and folds its bands.", "r²SCAN can choose the wrong magnetic order, or give one to a crystal that really has none."], "caution": "Some of these results are doubtful; see the notes after them.", "values": {"formation_energy_eV_per_atom": -2.085, "energy_above_hull_meV_per_atom": 0, "cohesive_energy_eV_per_atom": 3.32, "band_gap_eV": 0.22, "gap_is_direct": false, "least_direct_gap_eV": 0.24, "density_g_per_cm3": 5.54, "volume_Å3_per_atom": 17.86, "magnetic_order": "antiferromagnetic", "kind_of_order_is_decided_in_this_method": true, "net_moment_μB_per_formula_unit": 0.0, "dimensions_of_bonding": 3, "is_polar": false, "nearest_neighbours_Å": {"Ag–F": 2.08, "Cs–F": 3.14}, "neighbours": {"Cs": "12 F (8 at 3.14 and 4 at 3.23 Å) [CsF₁₂ cuboctahedron]", "Ag": "6 F (2 at 2.08, 2 at 2.15 and 2 at 2.48 Å) [AgF₆ octahedron, uneven bonds]", "F1": "2 Ag at 2.15 Å (180° apart) and 4 Cs at 3.23 Å", "F2": "2 Ag at 2.08 and 2.48 Å (180° apart) and 4 Cs at 3.14 Å"}, "shortest_distances_of_other_pairs_Å": {"Cs–Ag": 3.87}, "lowest_mixture_of_other_formulas": [{"formula": "Cs3Ag2F7", "space_group": "Ccce", "share_of_atoms": 0.8, "formation_energy_eV_per_atom": -2.225, "structure_is_by_analogy": true}, {"formula": "AgF2", "space_group": "Pbca", "share_of_atoms": 0.2, "formation_energy_eV_per_atom": -1.328, "structure_is_from": "the Materials Project"}], "energy_above_that_mixture_meV_per_atom": -40}, "measured": ["Measured at an unlisted temperature: a = 6.489 Å and c = 8.520 Å (Odenthal and Hoppe, Monatshefte für Chemie - Chemical Monthly, 1971; COD 1509275). The relaxed volume is 0.4% smaller. In the measured cell, the relaxed fractional coordinates put every atom within 0.02 Å of its measured place.", "Measured: volume 17.94 Å³/atom (diffraction)."], "structure": {"cell": {"a": 6.451, "c": 8.585}, "sites": [["Cs", "4a", 0, 0, 0.25], ["Ag", "4d", 0, 0.5, 0], ["F", "4b", 0, 0.5, 0.25], ["F", "8h", 0.2279, 0.7279, 0]], "relaxed_in": "r²SCAN", "before_relaxation": {"source": "a measured one from the Crystallography Open Database", "space_group": "I4/mcm", "cell": {"a": 6.489, "c": 8.52}, "sites": [["Cs", "4a", 0, 0, 0.25], ["Ag", "4d", 0, 0.5, 0], ["F", "4b", 0, 0.5, 0.25], ["F", "8h", 0.23, 0.73, 0]]}}, "notes_on_the_results": {"notes": ["DFT reaches this structure both by itself and after a learned potential has taken the relaxation's first steps. No distortion of lower symmetry was looked for, except any that an order of spins or orbitals brings, so the crystal may be unstable against one.", "Through its 6 F, Ag shares corners with 6 Ag (Ag–F–Ag 180°). That count leaves out Cs.", "Another structure of this formula, one built by analogy with a form of KAgF₃, in space group P4/mbm, lies 1 meV per atom above the crystal, which counts as a tie, and has nearly the same volume.", "The relaxed crystal is itself among the listed phases, one from the Materials Project, and the Materials Project or the COD lists a sample in its space group.", "Without a U, the gap in r²SCAN of a compound with moments on an open d shell can be several times too narrow."]}, "run_times": {"relaxation_and_ground_state": ["r²SCAN single point, 11 runs: from 4 s (10 atoms, 144 k-points, light settings) to 12 s (20 atoms, 72 k-points, spin-polarised, light settings) on 4 vCPUs (AMD EPYC), summing to 89 s.", "r²SCAN single point, 3 runs (20 atoms, spin-polarised): from 9 s (72 k-points, light settings) to 18 s (108 k-points, light settings) on 16 vCPUs (AMD EPYC), summing to 41 s.", "r²SCAN relaxation, 2 runs (10 atoms, 6×6×6 k-mesh, 6 steps): 10 to 13 s each on 4 vCPUs (AMD EPYC).", "r²SCAN relaxation, 7 runs (spin-polarised): from 10 s (10 atoms, 5×5×5 k-mesh, 5 steps) to 12 s (10 atoms, 6×6×6 k-mesh, 6 steps) on 16 vCPUs, summing to 76 s.", "r²SCAN single point (20 atoms, 72 k-points, spin-polarised, light settings): 37 s on 16 vCPUs (AMD EPYC).", "r²SCAN single point with band energies, 2 runs (20 atoms, 256 k-points, spin-polarised): 10 s (bands at 26 k-points) and 15 s (bands at 62 k-points) on 16 vCPUs (AMD EPYC).", "Together these used 55 vCPU-minutes."]}}